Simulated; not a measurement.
{"formula": "SrSO4", "space_group": "Pnma", "property": "relaxed structure and ground state", "method": {"name": "r²SCANh", "program": "dft", "in_general": "The crystal is relaxed with density functional theory in a plane-wave PAW code, using r²SCANh, a hybrid of r²SCAN with a tenth of exact exchange, with spin. DFT starts from a learned potential's guess (PET-MAD or PET-OMat) where that lies near the starting structure, and from the starting structure too where the guess goes far. A few collinear magnetic orders are tried wherever a moment survives, and the relaxation keeps the starting symmetry unless such an order lowers it. All this is at 0 K, for perfectly ordered crystals, without zero-point energy, spin–orbit coupling, a Hubbard U or long-range dispersion forces. Here r²SCAN relaxes each crystal first and searches its magnetic orders. r²SCANh then relaxes it again on a coarser k-mesh, and its energy is corrected to the usual mesh by the change that r²SCAN shows between the two. That leaves an error of about 2 meV per atom in an insulator, and up to 20 in a metal. Where both functionals give a crystal no moments and a gap of over 0.15 eV, and r²SCAN shows that the coarser mesh displaces its structure, that is corrected in the same way."}, "values": {"volume_Å3_per_atom": 12.76, "density_g_per_cm3": 3.98, "formation_energy_eV_per_atom": -2.44, "band_gap_eV": 7.97, "least_direct_gap_eV": 8.05, "magnetic_order": "none"}, "structure": {"cell": {"a": 8.339, "b": 5.348, "c": 6.869}, "sites": [["Sr", "4c", 0.1837, 0.25, 0.1571], ["S", "4c", 0.0629, 0.25, 0.6839], ["O", "4c", 0.1949, 0.25, 0.5419], ["O", "4c", 0.4059, 0.25, 0.9097], ["O", "8d", 0.078, 0.0256, 0.8098]], "relaxed_in": "r²SCANh", "starting_structure": "a measured one from the Crystallography Open Database", "before_relaxation": {"space_group": "Pnma", "cell": {"a": 8.355, "b": 5.346, "c": 6.867}, "sites": [["Sr", "4c", 0.1839, 0.25, 0.1582], ["S", "4c", 0.062, 0.25, 0.685], ["O", "4c", 0.1929, 0.25, 0.5418], ["O", "4c", 0.4048, 0.25, 0.9077], ["O", "8d", 0.0778, 0.0256, 0.8107]]}}, "measured": ["Measured at an unlisted temperature: a = 8.355 Å, b = 5.346 Å and c = 6.867 Å (Jacobsen et al., The Canadian Mineralogist 36, 1053, 1998; COD 9004483). The relaxed volume is 0.1% smaller. In the measured cell, the relaxed fractional coordinates put every atom within 0.02 Å of its measured place."], "notes_on_the_results": {"notes": ["Relaxed SrSO₄: space group Pnma, 24 atoms in the primitive cell, 12.76 Å³ per atom, 3.98 g/cm³", "Neighbours: Sr has 10 O at 2.51 to 2.97 Å [2 more O at 3.27 Å]. S has 4 O (1 at 1.46, 1 at 1.47 and 2 at 1.48 Å). O1 has 1 S at 1.47 Å and 3 Sr (1 at 2.64 and 2 at 2.97 Å). O2 has 1 S at 1.46 Å and 1 Sr at 2.51 Å. O3 has 1 S at 1.48 Å and 3 Sr (1 at 2.64, 1 at 2.69 and 1 at 2.81 Å).", "Formation energy: −2.440 eV per atom, from fcc Sr (space group Fm-3m, ferromagnetic in the lowest state that our search found in r²SCANh, unlike the real metal; the moments lower it by about 15 meV per atom), orthorhombic S₈ (space group Fddd) and O₂ molecules.", "Magnetism: no moments.", "r²SCAN had relaxed the crystal to 12.84 Å³ per atom.", "Band gap (r²SCANh): 7.97 eV, indirect, from a point near k = (0, 0, 0.33) to Γ. The least direct gap is 8.05 eV, at Γ. On this structure r²SCAN's gap is 7.05 eV, and its least direct gap is 7.13 eV. Here k is in the reciprocal axes of the conventional cell."]}, "run_times": {"this_calculation": ["r²SCAN single point, 4 runs (24 atoms): from 4 s (12 k-points) to 89 s (36 k-points, spin-polarised) on 4 vCPUs (Intel Xeon), summing to 2.0 min.", "r²SCAN relaxation (24 atoms, 36 k-points, 7 steps): 57 s on 16 vCPUs (Intel Xeon).", "r²SCANh relaxation (24 atoms, 12 k-points, 5 steps): 4.3 min on 16 vCPUs (Intel Xeon).", "r²SCAN single point with band energies (24 atoms, 36 k-points, bands at 73 k-points): 26 s on 16 vCPUs (Intel Xeon).", "r²SCAN single point with band energies, 2 runs (24 atoms, 36 k-points): 15 s (bands at 10 k-points) and 24 s (bands at 21 k-points) on 4 vCPUs (Intel Xeon).", "r²SCANh single point with band energies (24 atoms, 24 k-points, bands at 2 k-points): 92 s on 16 vCPUs (AMD EPYC).", "Together these used 2.1 vCPU-hours."]}}